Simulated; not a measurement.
{"formula": "Y4Ir2Ag", "space_group": "R-3m", "property": "Bader charges", "method": {"name": "r²SCAN, with Bader's analysis of the density", "program": "our DFT code", "known_error": "In our tests on over 100 crystals, our DFT code's and VASP's mean charges of an element differed by 0.01 e in the median, and by about 0.3 e at most, in perchlorates, where our DFT code's match a calculation with all the electrons."}, "notes": ["Sites are numbered by element in the order of the structure's list, and are given only where an element's atoms differ by 0.05 e or more.", "A Bader charge is not an oxidation state: in a salt it's usually smaller, and in an alloy it also counts how the atoms share the space.", "Our own script averages the atoms' charges, and gives any maximum of the density on a bond between two like atoms of a non-metal or metalloid to those atoms.", "Electrons between the atoms, as in an electride, count as an atom's unless the density has a maximum there.", "The values leave out spin–orbit coupling."], "structure": {"cell": {"a": 4.894, "c": 23.662}, "sites": [["Y", "6c", 0, 0, 0.1286], ["Y", "6c", 0, 0, 0.3793], ["Ir", "6c", 0, 0, 0.2508], ["Ag", "3a", 0, 0, 0]], "relaxed_in": "r²SCAN", "starting_structure": "a calculated one from the Alexandria database"}, "values": {"mean_charges_e": {"Y": 1.58, "Ir": -2.63, "Ag": -1.05}, "charges_of_unlike_sites_e": {"Y1": 1.54, "Y2": 1.61}, "mean_basin_volumes_Å3": {"Y": 16.5, "Ir": 36.9, "Ag": 23.7}}, "ground_state": {"method": "r²SCAN", "program": "our DFT code", "energy_above_hull_meV_per_atom": 18, "magnetic_order": "none"}, "run_times": {"this_property": ["Our DFT code, r²SCAN single point with Bader charges (7 atoms, 500 k-points): 15 s on 4 vCPUs (AMD EPYC)."]}}